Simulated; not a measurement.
{"formula": "Sr2Zn3InSn4", "space_group": "P-4m2", "property": "Bader charges", "method": {"name": "r²SCAN, with Bader's analysis of the density", "program": "our DFT code", "known_error": "In our tests on over 100 crystals, our DFT code's and VASP's mean charges of an element differed by 0.01 e in the median, and by about 0.3 e at most, in perchlorates, where our DFT code's match a calculation with all the electrons."}, "notes": ["Sites are numbered by element in the order of the structure's list, and are given only where an element's atoms differ by 0.05 e or more.", "A Bader charge is not an oxidation state: in a salt it's usually smaller, and in an alloy it also counts how the atoms share the space.", "Our own script averages the atoms' charges, and gives any maximum of the density on a bond between two like atoms of a non-metal or metalloid to those atoms.", "Electrons between the atoms, as in an electride, count as an atom's unless the density has a maximum there.", "The values leave out spin–orbit coupling.", "The remaining notes are on the crystal's structure and ground state.", "r²SCAN puts grey tin, the reference for Sn, about 0.1 eV per atom too far below white tin, the metal (against the real difference in Mehl et al., arXiv:2010.07168). So a metal's formation energy can be about 0.1 eV too high for each Sn atom, as our fit to measured intermetallics also finds, with a wide scatter. That changes its energy above the hull only where elemental Sn is a competing phase."], "structure": {"cell": {"a": 4.775, "c": 11.322}, "sites": [["Sr", "2g", 0, 0.5, 0.2561], ["Zn", "1a", 0, 0, 0], ["Zn", "2g", 0, 0.5, 0.6274], ["In", "1b", 0.5, 0.5, 0], ["Sn", "1c", 0.5, 0.5, 0.5], ["Sn", "1d", 0, 0, 0.5], ["Sn", "2g", 0, 0.5, 0.8587]], "relaxed_in": "r²SCAN", "starting_structure": "a calculated one from the Alexandria database"}, "values": {"mean_charges_e": {"Sr": 1.42, "Zn": -0.12, "In": 0.01, "Sn": -0.62}, "charges_of_unlike_sites_e": {"Zn1": -0.05, "Zn2": -0.16, "Sn1": -0.48, "Sn2": -0.47, "Sn3": -0.77}, "mean_basin_volumes_Å3": {"Sr": 21.4, "Zn": 20.2, "In": 26.1, "Sn": 32.2}}, "ground_state": {"method": "r²SCAN", "program": "our DFT code", "energy_above_hull_meV_per_atom": 29, "magnetic_order": "none"}, "run_times": {"this_property": ["Our DFT code, r²SCAN single point with Bader charges (10 atoms, 384 k-points): 43 s on 4 vCPUs (AMD EPYC)."]}}